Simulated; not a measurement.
{"formula": "Cd4Be3Si3O12S", "space_group": "P-43n", "property": "orbital make-up of the electronic states", "method": {"name": "r²SCAN, with Löwdin's projections of the states", "program": "our DFT code", "known_error": "In our tests on 61 crystals, our DFT code and VASP agreed within 0.05 eV on a centre and 1 point on a share nine times in ten, but another choice of orbitals often changes a share by 10 to 60% of itself, and typically moves a centre by 0.1 eV, or by 0.3 for an early metal's d and 0.7 for a metal's p."}, "notes": ["Our DFT code projects the states on free atoms' orbitals, made orthogonal by Löwdin's method, and our own script averages over energy, so counts and shares are approximate.", "A shell's centre is the mean energy of the middle 80% of its filled states, over all its element's atoms, and its marks are the means around their 10% and 90% points. Its count includes its share of the bonds, so a formally empty shell has one too.", "What a shell has below the lowest energy that is counted, as in the 2s bands of N, O and F, is left out, so its count can be short.", "In our tests against measurement (in arXiv:1505.05245 and arXiv:2007.11150), r²SCAN put the d states of Zn and Cd 1.6 to 3.2 eV too high.", "Energies are from the valence-band top, and states are counted down to −12 eV, or −17 for Cd 4d. A shell may have gaps between its marks, so its centre is a mean and needn't be a level. Weight in a distant band can pull a mark far out, and the centre too.", "The shares of the highest filled and the lowest empty state are means over any states that are degenerate with them. Those within 0.3 eV can differ, since a flatter band nearby can outweigh that state.", "The remaining notes are on the crystal's structure and ground state.", "The gap in r²SCAN is typically 20 to 30% too narrow, by our tests."], "caution": "Some of these results are doubtful; see the notes after them.", "structure": {"cell": {"a": 8.466}, "sites": [["Cd", "8e", 0.171, 0.171, 0.171], ["Be", "6c", 0.25, 0.5, 0], ["Si", "6d", 0.25, 0, 0.5], ["O", "24i", 0.0713, 0.356, 0.6441], ["S", "2a", 0, 0, 0]], "relaxed_in": "r²SCAN", "starting_structure": "a calculated one from the Materials Project"}, "values": {"filled_shells": {"Cd 4d": {"electrons_per_atom": 9.9, "centre_eV": -6.08, "lower_mark_eV": -6.5, "upper_mark_eV": -4.3}, "Si 3p": {"electrons_per_atom": 0.9, "centre_eV": -3.71, "lower_mark_eV": -5.8, "upper_mark_eV": -1.6}, "O 2p": {"electrons_per_atom": 5.2, "centre_eV": -2.27, "lower_mark_eV": -5.6, "upper_mark_eV": -0.3}, "S 3p": {"electrons_per_atom": 5.2, "centre_eV": -1.11, "lower_mark_eV": -4.3, "upper_mark_eV": -0.2}}, "shares_within_0.3_eV_of_the_valence_band_top_percent": {"O 2p": 79, "S 3p": 14, "Cd 4d": 5, "the rest": 2}, "shares_within_0.3_eV_of_the_conduction_band_bottom_percent": {"O 2p": 9, "S 3p": 1, "the rest": 90}, "shares_of_the_highest_filled_state_percent": {"O 2p": 95, "Cd 4d": 3, "the rest": 1}, "shares_of_the_lowest_empty_state_percent": {"O 2p": 7, "the rest": 93}}, "ground_state": {"method": "r²SCAN", "program": "our DFT code", "energy_above_hull_meV_per_atom": 0, "magnetic_order": "none"}, "notes_on_the_results": {"notes": ["The rest of the states lies in shells that aren't named, such as most elements' outer s, or in no orbital, as between the atoms. At the conduction-band bottom it is so large that the named shells are a poor description. Most metals' empty p shells aren't projected on, so their neighbours' counts and shares take in part of that weight."]}, "run_times": {"this_property": ["Our DFT code, r²SCAN single point with density of states (46 atoms, 3×3×3 k-mesh, 7×7×7 k-mesh for the density of states): 40 s on 16 vCPUs (AMD EPYC)."]}}